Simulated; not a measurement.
{"formula": "Na7Co2O6", "space_group": "Cc", "property": "the paramagnet's gap, local moments and mass enhancement, from its d electrons' repulsion", "method": {"name": "DFT+DMFT, starting from the crystal as relaxed in r²SCAN+U (U = 2.3 eV on Co)", "program": "w2dynamics 1.1.5; Quantum ESPRESSO 7.5; TRIQS 4.0.2", "settings": {"double_counting": "following", "bands": "pbesol", "kelvin": 600, "anion_u": true}, "run_in": "PBEsol+DMFT at 600 K", "in_general": "Dynamical mean-field theory solves open d shells' density–density repulsion by quantum Monte Carlo, without magnetic order, spin–orbit coupling or correlations between atoms. It starts from DFT, with a fixed U lowering anions' p levels. U is from linear response (±0.5 eV), and J 70% of the atom's. Gaps are mostly within 1 eV of measurement (Fe₂O₃'s is nearly doubled), γ within about threefold. Some Mott insulators stay metallic. This calculation starts from PBEsol's bands. In our tests its gaps on r²SCAN's and PBEsol's bands differed by up to about 0.8 eV, either way. On r²SCAN's its γ was lower in 9 of 10 metals, typically by 15%, and so further below measurement in 8. On r²SCAN's bands over a third of the high-spin oxides of Mn, Fe and Co didn't settle, and so got no values. On PBEsol's, the fluoride MnF₂'s gap is 2 to 4 eV too narrow. Quantum ESPRESSO gives the bands and U. TRIQS gives the orbitals and lattice sums, and w2dynamics the Monte Carlo, which TRIQS repeats. Our own scripts run the loop, fit the self-energy, and derive gaps, masses and γ."}, "values": {"paramagnet's_state_by_DMFT_(insulator_semimetal_bad_metal_damped_metal_or_Fermi_liquid)": null, "paramagnet's_gap_by_DMFT_in_eV": null, "magnetic_ions'_share_of_the_states_at_the_poorer_edge_of_the_gap_by_DMFT_taken_as_0_if_there_is_no_gap_or_a_wide_band_sets_it_in_%": null, "mass_enhancement_by_DMFT": null, "electronic_heat_capacity_coefficient_γ_by_DMFT_per_formula_unit_in_mJ/(mol_K²)": null, "paramagnet's_largest_lasting_local_moment_along_one_axis_by_DMFT_in_μB": null, "largest_instantaneous_local_moment_along_one_axis_by_DMFT_in_μB": null}, "structure": {"cell": {"a": 14.459, "b": 5.753, "c": 10.585, "beta": 105.13}, "sites": [["Na", "4a", 0, 0.0324, 0], ["Na", "4a", 0.0499, 0.4597, 0.3904], ["Na", "4a", 0.1027, 0.0993, 0.7853], ["Na", "4a", 0.205, 0.1276, 0.5387], ["Na", "4a", 0.2639, 0.4316, 0.943], ["Na", "4a", 0.3257, 0.1394, 0.3439], ["Na", "4a", 0.4369, 0.0944, 0.0955], ["Co", "4a", 0.143, 0.3868, 0.1564], ["Co", "4a", 0.3893, 0.3858, 0.7317], ["O", "4a", 0.09, 0.3178, 0.6037], ["O", "4a", 0.1438, 0.234, 0.9979], ["O", "4a", 0.1732, 0.264, 0.3207], ["O", "4a", 0.3649, 0.2704, 0.5702], ["O", "4a", 0.3855, 0.2264, 0.8747], ["O", "4a", 0.4376, 0.3318, 0.2693]], "relaxed_in": "r²SCAN+U (U = 2.3 eV on Co)", "starting_structure": "a measured one from the Crystallography Open Database"}, "notes_on_the_results": {"notes": ["DFT+DMFT of the paramagnet at 600 K, by w2dynamics and TRIQS on Quantum ESPRESSO's PBEsol bands without spin. The p levels are lowered by a fixed U, from linear response in other compounds: 8 eV on O. The d shells have U from linear response and J at 70% of the free atom's: 7.5 and 0.88 eV for Co1; 7.7 and 0.88 eV for Co2. A first loop didn't settle, and this is a second with other random numbers.", "The loop did not settle: the Monte Carlo's chains stayed in different orbital configurations of Co1. That happens close to a Mott transition or a change of spin state, and in a lightly doped Mott insulator. The state and numbers below are only those of its last iterations, and don't count as results.", "The paramagnet is an insulator, with a gap of 1.8 eV, where the bands have none. In their nearest 0.5 eV, the main bodies of states are 54% Co1 d and 13% Co2 d on the filled side and 31% Co1 d and 33% Co2 d on the empty one.", "The sites of Co have unlike valences. A gap between such sites probably comes out too wide here, as that of charge-ordered Fe₃O₄ does on PBEsol's bands, at 3.7 eV.", "The ground state has only 2.4 μB on Co1, so its atoms were relaxed for a lower spin state than this one. Either may be wrong: the anions' U favours high spins, and on PBEsol's bands gives one to the low-spin LiCoO₂. So the numbers here are in doubt, and none counts as a result.", "Co1's d shell holds 6.11 electrons with its share of the bonds (7.41 in the bands), and that number fluctuates by ±0.44. Electrons in each orbital: 1.23; 1.03; 1.05; 1.33; 1.47. The chains stayed in several orbital configurations, so these are rough.", "Co1's moment is 3.84 μB at any instant, as a root mean square along one axis, and 3.81 μB of that lasts rather than being screened. Its d states peak at about −6.1, −3.6 and +2.3 eV from the middle of the gap.", "Co2's d shell holds 7.11 electrons with its share of the bonds (7.28 in the bands), and that number fluctuates by ±0.51. Electrons in each orbital: 1.89; 1.04; 1.05; 1.89; 1.26.", "Co2's moment is 2.84 μB at any instant, as a root mean square along one axis, and 2.78 μB of that lasts rather than being screened. Its d states peak at about −5.9, −2.3, −1.7 and +1.5 eV from the middle of the gap. Peaks that lie over 1 eV away are rough, and may merge. A broad band may give none, though it holds many states. The gap is found from a self-energy that is continued from imaginary frequencies, so gaps that differ by under about 0.4 eV may differ only by noise."]}, "run_times": {"this_calculation": ["Quantum ESPRESSO, DFPT@PBEsol linear-response Hubbard U with its ground state (30 atoms, 2 perturbed atoms, coarse k- and q-meshes): 2.6 h on 16 vCPUs (AMD EPYC)."]}}